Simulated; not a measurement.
{"formula": "ZnF2", "space_group": "P4_2/mnm", "property": "relaxed structure and ground state", "method": {"name": "PBEsol", "program": "VASP 6.6.1", "in_general": "The crystal is relaxed with density functional theory in VASP, a plane-wave PAW code, using PBEsol, a GGA functional, with spin. DFT starts from a learned potential's guess (PET-MAD or PET-OMat) where that lies near the starting structure, and from the starting structure too where the guess goes far. A few collinear magnetic orders are tried wherever a moment survives, and the relaxation keeps the starting symmetry unless such an order lowers it. All this is at 0 K, for perfectly ordered crystals, without zero-point energy, spin–orbit coupling, a Hubbard U or long-range dispersion forces. VASP gives the energies, forces and stresses, and our own optimiser moves the atoms and the cell, with the stress corrected for the finite cutoff."}, "structure": {"cell": {"a": 4.72, "c": 3.13}, "sites": [["Zn", "2a", 0, 0, 0], ["F", "4f", 0.3038, 0.3038, 0]], "relaxed_in": "PBEsol", "starting_structure": "a measured one from the Crystallography Open Database", "before_relaxation": {"space_group": "P4_2/mnm", "cell": {"a": 4.704, "c": 3.134}, "sites": [["Zn", "2a", 0, 0, 0], ["F", "4f", 0.3035, 0.3035, 0]]}}, "values": {"volume_Å3_per_atom": 11.62, "density_g_per_cm3": 4.92, "formation_energy_eV_per_atom": -2.295, "band_gap_eV": 3.42, "least_direct_gap_eV": 3.42, "magnetic_order": "none"}, "measured": ["Measured at 293 K: a = 4.704 Å and c = 3.134 Å (O'Toole and Streltsov, Acta Crystallographica B, 2001; COD 2103615). The relaxed volume is 0.6% larger. In the measured cell, the relaxed fractional coordinates put every atom within 0.01 Å of its measured place."], "notes_on_the_results": {"notes": ["Relaxed ZnF₂: space group P4_2/mnm, 6 atoms in the primitive cell, 11.62 Å³ per atom, 4.92 g/cm³", "Neighbours: Zn has 6 F (2 at 2.03 and 4 at 2.04 Å) [ZnF₆ octahedron, angles 80 to 100°]. F has 3 Zn (1 at 2.03 and 2 at 2.04 Å). The shortest Zn–Zn distance is 3.13 Å.", "Formation energy: −2.295 eV per atom, from hcp Zn (space group P6_3/mmc) and F₂ molecules.", "Magnetism: no moments survive from a start with parallel spins.", "Band gap (PBEsol): 3.42 eV, direct, at Γ."]}, "run_times": {"this_calculation": ["VASP, PBEsol single point, 2 runs (6 atoms): 11 s (72 k-points, spin-polarised, light settings) and 12 s (300 k-points) on 16 vCPUs (AMD EPYC).", "The learned potential PET-OMat, finite-difference Hessian to precondition DFT's relaxation (6 atoms): 12 s on 4 vCPUs (AMD EPYC).", "VASP, PBEsol relaxation (6 atoms, 72 k-points, 3 steps): 23 s on 16 vCPUs (AMD EPYC).", "VASP, PBEsol single point with band energies (6 atoms, 128 k-points, bands at 97 k-points): 19 s on 16 vCPUs (Intel Xeon).", "Together these used 18 vCPU-minutes."]}}